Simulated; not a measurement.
{"formula": "Sc4Pt5Al", "space_group": "P4/mmm", "property": "Bader charges", "method": {"name": "r²SCAN, with Bader's analysis of the density", "program": "our DFT code", "known_error": "In our tests on over 100 crystals, our DFT code's and VASP's mean charges of an element differed by 0.01 e in the median, and by about 0.3 e at most, in perchlorates, where our DFT code's match a calculation with all the electrons."}, "notes": ["Sites are numbered by element in the order of the structure's list, and are given only where an element's atoms differ by 0.05 e or more.", "A Bader charge is not an oxidation state: in a salt it's usually smaller, and in an alloy it also counts how the atoms share the space.", "Our own script averages the atoms' charges, and gives any maximum of the density on a bond between two like atoms of a non-metal or metalloid to those atoms.", "Electrons between the atoms, as in an electride, count as an atom's unless the density has a maximum there.", "The values leave out spin–orbit coupling."], "values": {"mean_charges_e": {"Sc": 1.69, "Pt": -1.74, "Al": 1.96}, "charges_of_unlike_sites_e": {"Pt1": -1.67, "Pt2": -1.67, "Pt3": -1.85}, "mean_basin_volumes_Å3": {"Sc": 9.9, "Pt": 24.9, "Al": 6.2}}, "structure": {"cell": {"a": 3.246, "c": 16.192}, "sites": [["Sc", "2g", 0, 0, 0.1037], ["Sc", "2g", 0, 0, 0.3099], ["Pt", "1c", 0.5, 0.5, 0], ["Pt", "2h", 0.5, 0.5, 0.2092], ["Pt", "2h", 0.5, 0.5, 0.4122], ["Al", "1b", 0, 0, 0.5]], "relaxed_in": "r²SCAN", "starting_structure": "a calculated one from the Alexandria database"}, "ground_state": {"method": "r²SCAN", "program": "our DFT code", "energy_above_hull_meV_per_atom": 53, "magnetic_order": "none"}, "run_times": {"this_property": ["Our DFT code, r²SCAN single point with Bader charges (10 atoms, 484 k-points): 21 s on 4 vCPUs (AMD EPYC)."]}}